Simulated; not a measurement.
{"formula": "KGaUCl6", "space_group": "P-31c", "property": "electric field gradients and quadrupole couplings", "method": {"name": "r²SCAN+U (U = 1 eV on uranium)", "program": "dft", "known_error": "In our tests on 74 crystals, none a known magnet or with a U, 83 quadrupole couplings lay typically 10% from the measured ones, but small ones can be far off, and in four salts with nearly degenerate d orbitals Fe's Mössbauer splittings were mostly 1.6 to 3 times too large."}, "notes": ["The gradients are for atoms at rest. Vzz is the tensor's principal value of largest size. A coupling is the size of eQVzz/h, for the isotope's tabulated quadrupole moment Q (Stone, IAEA, INDC(NDS)-0833, 2021).", "Spin–orbit coupling is left out, which can move the gradients at and beside U. In our tests it moved some heavy elements' by next to nothing, and Bi's in Bi₂Se₃ by over half.", "The gradients are those of the magnetic state, whose order, uneven filling of the orbitals or slight distortion can give a site a gradient or an asymmetry that the structure's symmetry forbids. Where it makes a site's atoms differ, the largest is given. An NQR line leaves out the hyperfine field of that order, which would split it.", "The remaining notes are on the crystal's structure and ground state.", "The ground state's moments on uranium are the spins alone, without the orbital moments that spin–orbit coupling brings. The real moments on uranium, and their order, may be quite different, or they may vanish.", "In our tests on UO₂, CeO₂ and CeF₃, the gap in r²SCAN+U was about 1 to 3 eV too narrow (against the measured gaps in Chen and Kaltsoyannis, J. Phys. Chem. C 126, 11426, 2022; Lukens et al., Chemical Science, 2023; and Itoh et al., Journal of Luminescence, 2009).", "With spin–orbit coupling a gap in r²SCAN+U is usually too narrow, so it needn't be nearer the real one than the gap without.", "r²SCAN+U can choose the wrong magnetic order, or give one to a crystal that really has none."], "caution": "Some of these results are doubtful; see the notes after them.", "values": {"sites": {"K": {"Vzz_1e21_V_per_m2": 0.41, "asymmetry": 0.0, "isotope": "39K", "quadrupole_coupling_size_MHz": 0.599, "highest_NQR_line_MHz": 0.3}, "Ga": {"Vzz_1e21_V_per_m2": 0.76, "asymmetry": 0.0, "isotope": "69Ga", "quadrupole_coupling_size_MHz": 3.13, "highest_NQR_line_MHz": 1.56}, "U": {"Vzz_1e21_V_per_m2": null}, "Cl": {"Vzz_1e21_V_per_m2": -3.69, "asymmetry": 0.86, "Vzz_axis": "at 84° to its shortest bond (to U)", "isotope": "35Cl", "quadrupole_coupling_size_MHz": 7.3, "highest_NQR_line_MHz": 4.07}}}, "structure": {"cell": {"a": 7.425, "c": 12.717}, "sites": [["K", "2b", 0, 0, 0], ["Ga", "2c", "1/3", "2/3", 0.25], ["U", "2d", "2/3", "1/3", 0.25], ["Cl", "12i", 0.0359, 0.3801, 0.6316]], "relaxed_in": "r²SCAN+U (U = 1 eV on uranium)", "starting_structure": "a calculated one from the Alexandria database"}, "ground_state": {"method": "r²SCAN+U", "program": "dft", "energy_above_hull_meV_per_atom": 118, "magnetic_order": "ferromagnetic", "kind_of_order_is_decided_in_this_method": false}, "notes_on_the_results": {"notes": ["In 10²¹ V/m², Vzz comes out as +12.8 (asymmetry 0.00) at U. That isn't given as a value, since the f shell may be partly filled, and this calculation can't be relied on for which of its orbitals are filled.", "By Löwdin's projections, Cl's p orbital along the axis of Vzz holds 1.86 electrons, and the two across it 1.78 each on average. These counts move charge from anions to cations, so they compare only between sites with like neighbours, and to about 0.03 electron. In our tests an imbalance of under 0.2 electron followed the gradient poorly.", "Where the asymmetry is near 1, Vzz's sign and axis say little.", "The remaining notes are on the crystal's structure and ground state.", "The magnetic order is undecided, since the lowest states are too close to rank with confidence. The spins lie 7.4 Å or more apart and hardly couple, so they would be paramagnetic at all but the lowest temperatures.", "The electrons with a U may settle in several states, and this is the lowest that a search found in this cell."]}, "run_times": {"this_property": ["r²SCAN+U single point with electric field gradients (18 atoms, 75 k-points, spin-polarised): 27 s on 16 vCPUs (Intel Xeon).", "r²SCAN+U single point (18 atoms, 75 k-points, spin-polarised): 36 s on 16 vCPUs (Intel Xeon).", "Together these used 17 vCPU-minutes."]}}